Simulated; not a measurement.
{"formula": "La2MnFe2", "space_group": "C2/m", "property": "Bader charges", "method": {"name": "r²SCAN, with Bader's analysis of the density", "program": "our DFT code", "known_error": "In our tests on over 100 crystals, our DFT code's and VASP's mean charges of an element differed by 0.01 e in the median, and by about 0.3 e at most, in perchlorates, where our DFT code's match a calculation with all the electrons."}, "notes": ["A Bader charge is not an oxidation state: in a salt it's usually smaller, and in an alloy it also counts how the atoms share the space.", "Our own script averages the atoms' charges, and gives any maximum of the density on a bond between two like atoms of a non-metal or metalloid to those atoms.", "Electrons between the atoms, as in an electride, count as an atom's unless the density has a maximum there.", "The remaining notes are on the crystal's structure and ground state.", "r²SCAN puts the magnetic metals Cr, Fe and Co too low in energy beside many of their compounds, so one that has been made can seem unstable, most of all where that element is among its competing phases.", "r²SCAN can give a metal moments that are too large, or that the real one lacks, and can choose the wrong order."], "caution": "The crystal's structure or ground state is in some doubt; see the notes after the results.", "structure": {"cell": {"a": 10.197, "b": 4.638, "c": 5.279, "beta": 116.21}, "sites": [["La", "4i", 0.1973, 0, 0.6947], ["Mn", "2a", 0, 0, 0], ["Fe", "4i", 0.4964, 0, 0.2281]], "relaxed_in": "r²SCAN", "starting_structure": "a guess, made by putting other elements into a known structure and scaling its cell"}, "values": {"mean_charges_e": {"La": 0.99, "Mn": -0.29, "Fe": -0.85}, "mean_basin_volumes_Å3": {"La": 24.9, "Mn": 20.0, "Fe": 21.1}}, "ground_state": {"method": "r²SCAN", "program": "our DFT code", "energy_above_hull_meV_per_atom": 211, "magnetic_order": "antiferromagnetic"}, "notes_on_the_results": {"notes": ["The remaining notes are on the crystal's structure and ground state.", "The crystal's relaxation began in space group Immm with 5 atoms in the primitive cell, and didn't keep that symmetry.", "Against the structure on which the magnetic orders were first compared, the lowest one's relaxation strains the crystal by up to 4.8% and shifts atoms by up to 0.05 Å."]}, "run_times": {"this_property": ["Our DFT code, r²SCAN single point with Bader charges (10 atoms, 480 k-points, spin-polarised): 86 s on 16 vCPUs (AMD EPYC)."]}}